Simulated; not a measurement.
{"formula": "La4B6O15", "space_group": "C2/c", "property": "orbital make-up of the electronic states", "method": {"name": "r²SCAN, with Löwdin's projections of the states", "program": "our DFT code", "known_error": "In our tests on 61 crystals, our DFT code and VASP agreed within 0.05 eV on a centre and 1 point on a share nine times in ten, but another choice of orbitals often changes a share by 10 to 60% of itself, and typically moves a centre by 0.1 eV, or by 0.3 for an early metal's d and 0.7 for a metal's p."}, "notes": ["Our DFT code projects the states on free atoms' orbitals, made orthogonal by Löwdin's method, and our own script averages over energy, so counts and shares are approximate.", "A shell's centre is the mean energy of the middle 80% of its filled states, over all its element's atoms, and its marks are the means around their 10% and 90% points. Its count includes its share of the bonds, so a formally empty shell has one too.", "What a shell has below the lowest energy that is counted, as in the 2s bands of N, O and F, is left out, so its count can be short.", "Energies are from the valence-band top, and states are counted down to −12 eV. A shell may have gaps between its marks, so its centre is a mean and needn't be a level. Weight in a distant band can pull a mark far out, and the centre too.", "The shares of the highest filled and the lowest empty state are means over any states that are degenerate with them. Those within 0.3 eV can differ, since a flatter band nearby can outweigh that state.", "The rest of the states lies in shells that aren't named, such as most elements' outer s, or in no orbital, as between the atoms. Most metals' empty p shells aren't projected on, so their neighbours' counts and shares take in part of that weight.", "The d shell of La is wide enough to take in part of the neighbours' states, so its weight in the filled states can be too high.", "The f shell of La is empty in the free atom, so its count is mixed in from other states, and its weight in the filled states depends much on the projection.", "r²SCAN puts the empty f levels of La too low, so their share of the lowest empty states can be too high.", "The remaining notes are on the crystal's structure and ground state.", "The gap in r²SCAN is typically 20 to 30% too narrow, by our tests."], "values": {"filled_shells": {"La 5d": {"electrons_per_atom": 1.1, "centre_eV": -2.59, "lower_mark_eV": -5.5, "upper_mark_eV": -0.8}, "La 4f": {"electrons_per_atom": 0.2, "centre_eV": -1.62, "lower_mark_eV": -4.7, "upper_mark_eV": -0.3}, "B 2p": {"electrons_per_atom": 1.0, "centre_eV": -5.15, "lower_mark_eV": -7.3, "upper_mark_eV": -2.7}, "O 2p": {"electrons_per_atom": 4.8, "centre_eV": -2.62, "lower_mark_eV": -6.4, "upper_mark_eV": -0.5}}, "shares_within_0.3_eV_of_the_valence_band_top_percent": {"O 2p": 92, "La 5d": 2, "La 4f": 2, "the rest": 3}, "shares_within_0.3_eV_of_the_conduction_band_bottom_percent": {"La 4f": 87, "La 5d": 10, "O 2p": 1, "B 2p": 1, "the rest": 1}, "shares_of_the_highest_filled_state_percent": {"O 2p": 93, "La 4f": 2, "La 5d": 2, "the rest": 3}, "shares_of_the_lowest_empty_state_percent": {"La 4f": 53, "La 5d": 41, "B 2p": 2, "O 2p": 2, "the rest": 2}}, "structure": {"cell": {"a": 12.182, "b": 4.486, "c": 19.777, "beta": 97.54}, "sites": [["La", "8f", 0.1216, 0.2101, 0.0935], ["La", "8f", 0.1416, 0.2121, 0.3035], ["B", "8f", 0.06, 0.282, 0.6943], ["B", "8f", 0.1051, 0.2899, 0.9107], ["B", "8f", 0.1735, 0.1996, 0.4726], ["O", "4e", 0, 0.8452, 0.25], ["O", "8f", 0.0023, 0.1833, 0.6253], ["O", "8f", 0.0585, 0.3985, 0.1955], ["O", "8f", 0.0931, 0.3918, 0.4326], ["O", "8f", 0.1303, 0.1025, 0.972], ["O", "8f", 0.1698, 0.1508, 0.7012], ["O", "8f", 0.1873, 0.2702, 0.8642], ["O", "8f", 0.2091, 0.2864, 0.5461]], "relaxed_in": "r²SCAN", "starting_structure": "a calculated one from the Materials Project"}, "ground_state": {"method": "r²SCAN", "program": "our DFT code", "energy_above_hull_meV_per_atom": 23, "magnetic_order": "none"}, "run_times": {"this_property": ["Our DFT code, r²SCAN single point with density of states (50 atoms, 108 k-points, 507-point k-mesh for the density of states): 6.8 min on 16 vCPUs (Intel Xeon)."]}}